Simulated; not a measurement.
{"formula": "K2YF5", "space_group": "Pnma", "property": "Seebeck coefficient against doping and temperature", "of": {"carriers": "holes"}, "method": {"name": "Boltzmann equation at a constant relaxation time, on HSE06's bands with spin–orbit coupling, as our own script fitted them to its levels and r²SCAN's", "program": "The DFT code and BoltzTraP2 26.3.1", "known_error": "In our only tests with gaps over 1 eV in r²SCAN, on three oxides and TiCoSb, whose gaps reach 2.2 eV, it fell short of all 14 measured coefficients, typically by a third. Our checks add no k-points between the lines that a note describes, so a value can occasionally be off by several times what they show, above all where many bands cross near an edge, as in a supercell."}, "notes": ["Each mass is that of one parabolic band with as many holes and the same conductivity or Seebeck coefficient.", "The values without an axis are for grains of all orientations side by side.", "While one sign of carrier conducts, the coefficient depends on how the relaxation time changes with energy, and not on its length. The second set of values has scattering in proportion to the density of states, which in doped crystals missed measurements by more, nearly always falling short, and sometimes had the wrong sign.", "Doping only moves the Fermi level in the static crystal's bands, which is crude at 10²¹ per cm³. Phonon drag and polarons are left out, and whether the crystal can be so doped or so heated isn't calculated.", "The remaining notes are on the crystal's structure and ground state.", "The gap of a halide in r²SCAN is typically 25 to 35% too narrow, by our tests."], "caution": "Some of these results are doubtful; see the notes after them.", "structure": {"cell": {"a": 10.723, "b": 7.244, "c": 6.563}, "sites": [["K", "8d", 0.1709, 0.0035, 0.0359], ["Y", "4c", 0.003, 0.25, 0.5652], ["F", "4c", 0.0122, 0.25, 0.8978], ["F", "4c", 0.1683, 0.25, 0.3705], ["F", "4c", 0.3063, 0.25, 0.8383], ["F", "8d", 0.0761, 0.5351, 0.649]], "relaxed_in": "r²SCAN", "starting_structure": "a measured one from the Crystallography Open Database"}, "values": {"net_doping_per_cm3": [1e+18, 1e+19, 1e+20, 1e+21], "seebeck_coefficient_microvolt_per_K": {"300 K": [790, 592, 393, 193], "600 K": [838, 639, 441, 242], "900 K": [873, 675, 476, 278]}, "seebeck_coefficient_with_scattering_by_density_of_states_microvolt_per_K": {"300 K": [770, 572, 374, 181], "600 K": [833, 634, 436, 238], "900 K": [868, 670, 472, 273]}, "seebeck_coefficient_by_axis_microvolt_per_K": {"a": {"300 K": [780, 582, 383, 180], "600 K": [816, 617, 419, 217], "900 K": [848, 649, 451, 252]}, "b": {"300 K": [847, 649, 452, 264], "600 K": [906, 708, 510, 310], "900 K": [923, 724, 526, 326]}, "c": {"300 K": [813, 615, 416, 219], "600 K": [867, 668, 470, 272], "900 K": [905, 707, 508, 311]}}, "conductivity_over_relaxation_time_1e18_per_ohm_m_s": {"300 K": [0.0014, 0.014, 0.14, 1.3], "600 K": [0.00083, 0.0083, 0.083, 0.78], "900 K": [0.00058, 0.0058, 0.057, 0.55]}, "conductivity_over_relaxation_time_by_axis_1e18_per_ohm_m_s": {"a": {"300 K": [0.0035, 0.035, 0.35, 3.1], "600 K": [0.0018, 0.018, 0.18, 1.6], "900 K": [0.0011, 0.011, 0.11, 1.0]}, "b": {"300 K": [0.00045, 0.0045, 0.045, 0.43], "600 K": [0.00046, 0.0046, 0.046, 0.46], "900 K": [0.00042, 0.0042, 0.042, 0.42]}, "c": {"300 K": [0.00038, 0.0038, 0.037, 0.35], "600 K": [0.00027, 0.0027, 0.027, 0.26], "900 K": [0.00021, 0.0021, 0.021, 0.21]}}, "fermi_level_below_the_valence_band_top_eV": {"300 K": [-0.19, -0.13, -0.07, -0.01], "600 K": [-0.43, -0.31, -0.19, -0.07], "900 K": [-0.69, -0.51, -0.33, -0.15]}, "conductivity_mass_in_electron_masses": {"300 K": [19, 19, 20, 22], "600 K": [34, 34, 34, 36], "900 K": [49, 49, 49, 51]}, "seebeck_mass_in_electron_masses": {"300 K": [10, 9.9, 9.9, 9.0], "600 K": [7.2, 7.2, 7.2, 6.8], "900 K": [6.3, 6.3, 6.3, 6.1]}, "highest_power_factor_over_relaxation_time_1e10_W_per_m_K2_s": {"300 K": 4.9, "600 K": 4.5, "900 K": 4.2}, "doping_at_that_power_factor_per_cm3": {"300 K": 1e+21, "600 K": 1e+21, "900 K": 1e+21}, "seebeck_coefficient_at_that_power_factor_microvolt_per_K": {"300 K": 196, "600 K": 242, "900 K": 278}, "gap_of_these_bands_eV": 9.22}, "ground_state": {"method": "r²SCAN", "program": "dft", "energy_above_hull_meV_per_atom": 0, "magnetic_order": "none"}, "notes_on_the_results": {"notes": ["The holes are so heavy that they may hop rather than move in bands, which the calculation assumes.", "The bands are r²SCAN's, corrected by a fit to HSE06's own levels at 35 k-points. Near the edges the fit misses a point that is left out of it by about 2 meV, on average.", "The bands have a gap of 9.22 eV, against a gap of 7.90 eV in r²SCAN with spin–orbit coupling.", "Within 0.3 eV of their top, the valence bands have maxima at Γ (one valley), at the zone-boundary point k = (0, 0, 0.5) (one valley, 0.02 eV lower), at the zone-boundary point k = (0, 0.5, 0.5) (one valley, shared by 2 bands, 0.08 eV lower), at the zone-boundary point k = (0.5, 0, 0) (one valley, shared by 2 bands, 0.16 eV lower) and further off at other points. Here k is in the reciprocal axes of the conventional cell. Valleys with a barrier of under 15 meV between them count as one. Where two bands cross, the interpolation can make the crossing look like a valley.", "The sums count the calculated bands' states within 1.2 eV of the band edges, with BoltzTraP2's limit on the Fermi function's argument (fd._FD_XMAX) set to 60. For the second set, our script finds the mean squared velocity at each energy in bins of 0.005 meV, on up to eight randomly shifted k-meshes.", "BoltzTraP2 interpolated the bands from 166 k-points that symmetry leaves distinct, and misses further points near the edges by about 1 meV. The crystal's lattice planes lie up to 10.7 Å apart, so each k-point near a band edge was put on a line of 12 across the zone, at right angles to those planes. As a check, the sums were repeated with lines of half as many, and with a Fourier series that is smoother from one line to the next, each time with other random shifts. That changes the given tables of Seebeck coefficients and conductivities by 4% or less, with a coefficient's size taken as at least 86 μV/K and at most 500.", "The highest power factor is sought among the dopings of 10¹⁷ to 10²¹ per cm³ that give the coefficient the carriers' own sign, and leave the Fermi level within 0.5 eV of the gap. At 600 and 900 K it is still rising at one of those limits."]}, "run_times": {"this_property": ["r²SCAN+SOC single point with band energies, 6 runs (32 atoms, 24 k-points): from 29 s to 85 s (both of those: bands at 5 k-points) on 16 vCPUs, summing to 5.4 min.", "Gaussian-process model of a hybrid's correction to the bands, 3 runs: 1 to 2 s each on 4 vCPUs (Intel Xeon), summing to 5 s.", "HSE06+SOC single point with band energies, 5 runs (32 atoms, 8 k-points, bands at 6 k-points, light settings): 90 s to 3.0 min each on 32 vCPUs (Intel Xeon), summing to 11 min.", "r²SCAN+SOC single point with band energies, 2 runs (32 atoms, 24 k-points, bands at 56 k-points): 76 s each on 16 vCPUs (Intel Xeon).", "BoltzTraP2, band interpolation and Boltzmann transport, 3 runs (32 atoms): from 40 s to 46 s (both of those: 46 bands, 166 irreducible k-points) on 4 vCPUs (AMD EPYC), summing to 2.1 min.", "BoltzTraP2, band interpolation and search for valleys (32 atoms, 46 bands, 60 irreducible k-points): 2 s on 4 vCPUs (AMD EPYC).", "Together these used 8.2 vCPU-hours."]}}